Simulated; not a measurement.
{"formula": "CaCd3O4", "space_group": "Pm-3m", "property": "electric field gradients and quadrupole couplings", "method": {"name": "r²SCAN", "program": "dft", "known_error": "In our tests on 74 crystals, 83 quadrupole couplings of various elements lay typically 10% from the measured ones, and within 25% four times in five, though small ones can be far off."}, "notes": ["The gradients are for atoms at rest. Vzz is the tensor's principal value of largest size. A coupling is the size of eQVzz/h, for the isotope's tabulated quadrupole moment Q (Stone, IAEA, INDC(NDS)-0833, 2021). A site's number counts its element's sites in the structure's order.", "The remaining notes are on the crystal's structure and ground state.", "The gap of an oxide of Zn, Cd, In or tetravalent Sn in r²SCAN is often half the real one."], "values": {"sites": {"Ca": {"Vzz_1e21_V_per_m2": 0.0}, "Cd": {"Vzz_1e21_V_per_m2": 0.34, "asymmetry": 0.0}, "O1": {"Vzz_1e21_V_per_m2": 0.0}, "O2": {"Vzz_1e21_V_per_m2": -6.69, "asymmetry": 0.0, "Vzz_axis": "along ⟨100⟩ (towards a neighbouring Ca)", "isotope": "17O", "quadrupole_coupling_size_MHz": 4.14, "highest_NQR_line_MHz": 1.24}}}, "structure": {"cell": {"a": 4.724}, "sites": [["Ca", "1a", 0, 0, 0], ["Cd", "3c", 0, 0.5, 0.5], ["O", "1b", 0.5, 0.5, 0.5], ["O", "3d", 0.5, 0, 0]], "relaxed_in": "r²SCAN", "starting_structure": "a calculated one from the Open Quantum Materials Database"}, "ground_state": {"method": "r²SCAN", "program": "dft", "energy_above_hull_meV_per_atom": 1, "magnetic_order": "none"}, "notes_on_the_results": {"notes": ["By Löwdin's projections, O2's p orbital along the axis of Vzz holds 1.80 electrons, and the two across it 1.71 each on average. These counts move charge from anions to cations, so they compare only between sites with like neighbours, and to about 0.03 electron. In our tests an imbalance of under 0.2 electron followed the gradient poorly."]}, "run_times": {"this_property": ["r²SCAN single point with electric field gradients (8 atoms, 500 k-points): 8 s on 4 vCPUs (Intel Xeon).", "r²SCAN single point (8 atoms, 500 k-points): 8 s on 4 vCPUs (Intel Xeon).", "Together these used 64 vCPU-seconds."]}}